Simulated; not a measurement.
{"formula": "LaRhAl11", "space_group": "C2/m", "property": "Bader charges", "method": {"name": "r²SCAN, with Bader's analysis of the density", "program": "our DFT code", "known_error": "In our tests on over 100 crystals, our DFT code's and VASP's mean charges of an element differed by 0.01 e in the median, and by about 0.3 e at most, in perchlorates, where our DFT code's match a calculation with all the electrons."}, "notes": ["Sites are numbered by element in the order of the structure's list, and are given only where an element's atoms differ by 0.05 e or more.", "A Bader charge is not an oxidation state: in a salt it's usually smaller, and in an alloy it also counts how the atoms share the space.", "Our own script averages the atoms' charges, and gives any maximum of the density on a bond between two like atoms of a non-metal or metalloid to those atoms.", "Electrons between the atoms, as in an electride, count as an atom's unless the density has a maximum there."], "structure": {"cell": {"a": 5.178, "b": 12.679, "c": 7.238, "beta": 110.25}, "sites": [["La", "2a", 0, 0, 0], ["Rh", "2d", 0, 0.5, 0.5], ["Al", "2c", 0, 0, 0.5], ["Al", "4e", 0.25, 0.25, 0], ["Al", "8j", 0.1114, 0.3892, 0.2329], ["Al", "8j", 0.1833, 0.1754, 0.3595]], "relaxed_in": "r²SCAN", "starting_structure": "a calculated one from the Alexandria database"}, "values": {"mean_charges_e": {"La": 1.28, "Rh": -3.78, "Al": 0.23}, "charges_of_unlike_sites_e": {"Al1": 0.72, "Al2": -0.1, "Al3": 0.12, "Al4": 0.37}, "mean_basin_volumes_Å3": {"La": 22.3, "Rh": 31.3, "Al": 15.4}}, "ground_state": {"method": "r²SCAN", "program": "our DFT code", "energy_above_hull_meV_per_atom": 35, "magnetic_order": "none"}, "run_times": {"this_property": ["Our DFT code, r²SCAN single point with Bader charges (13 atoms, 450 k-points): 39 s on 16 vCPUs (AMD EPYC)."]}}